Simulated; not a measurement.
{"formula": "KF", "space_group": "Fm-3m", "property": "the optical frequencies, with the atoms that move in each", "method": {"name": "lattice dynamics at Γ, starting from the crystal as relaxed in optB86b-vdW", "program": "VASP 6.6.1", "run_in": "optB86b-vdW", "as_run": ["VASP calculated the vibrations at Γ from displacements in optB86b-vdW, for the relaxed crystal."], "in_general": "The harmonic frequencies at the zone centre of the primitive cell are calculated in the ground state's own method and magnetic order, for a metal or an insulator. They leave out the longitudinal shift, anharmonicity and the rest of the zone, so they can't show that a crystal is stable. Against 15 or more crystals' measurements, r²SCAN's and HSE06's highest frequency was typically 2 or 3% off, more if soft. Our DFT code gives the force constants, or VASP the forces on displaced atoms, from which our own scripts take them. The scripts impose the crystal's symmetry and the acoustic sum rule, and find the modes."}, "notes": ["VASP calculated the vibrations at Γ from displacements in optB86b-vdW, for the relaxed crystal."], "structure": {"cell": {"a": 5.324}, "sites": [["K", "4a", 0, 0, 0], ["F", "4b", 0.5, 0.5, 0.5]], "relaxed_in": "optB86b-vdW", "starting_structure": "a measured one from the Crystallography Open Database"}, "values": {"lowest_optical_vibration_at_Γ_in_cm⁻¹": 192, "highest_vibration_at_Γ_without_the_longitudinal_shift_in_cm⁻¹": 192}, "notes_on_the_results": {"notes": ["Optical vibrations at Γ in cm⁻¹: 192 (×3). Its kinetic energy is 67% F and 33% K. In a polar crystal these are the transverse frequencies.", "Each element's frequency in cm⁻¹, if one of its atoms moved in every primitive cell, all in step, with the other atoms held, as a root mean square over sites and directions: K 110 and F 158. That leaves out the forces between an atom and its own copies, the nearest 3.8 Å away, so an atom that moved alone could be far faster. The root mean square of all the frequencies at Γ, with the three acoustic ones as zero, is 136 cm⁻¹."]}, "run_times": {"this_calculation": ["VASP, optB86b-vdW forces in one displaced cell for Γ phonons, 2 runs (2 atoms, 6×6×6 k-mesh): 15 to 17 s each on 16 vCPUs (AMD EPYC)."]}}